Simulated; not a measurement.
{"material": "amorphous SiO₂/largely crystalline HfO₂ with an oxide layer of Gd", "family": "dipole layers between amorphous silica and largely crystalline hafnia", "design": {"dopant": "Gd", "codopant": null, "share": 50}, "added_cations_1e14_per_cm2": {"Gd": 7.26}, "method": "Learned potentials made this structure. NEP89 quenched the two films, and PET-MAD relaxed them, and then, with every mass set to 25 u, melted the middle of the stack at 5000 K, held it at 3200 K for 4.5 ps, cooled it to 1400 K in 9 ps and then to 100 K, and relaxed it. r²SCAN in VASP at 420 eV (PAW, Γ point, dipole correction) then relaxed it for up to 12 steps, towards 0.12 eV/Å. Atoms tagged 0 stayed where the potentials put them, and those tagged 2 moved as one body. A threshold shift is the vacuum step of a blank, which is the same stack with a layer of HfO₂, less this stack's. The learned potential is poor for open 4f shells, so it melted Y in place of Gd, and only the DFT relaxation tells the two apart. There Gd is trivalent, with its 4f electrons held in the core, so their levels are left out of the gap. Our DFT code has no PAW file of Eu, Gd or Yb with 4f in the core, so VASP calculated these cells. The undoped ones are our DFT code's.", "check_against_measurements": "This method missed its check: for six elements, differences between mean shifts were 0.32 V off, where 0.25 was allowed and predicting no change gives 0.44. That supports a large change's direction, and not its size. The other quantities are unchecked. Measured with Gd alone, in other stacks: about −0.35 V from a cap of unknown dose, though +0.11 V without the gate's silicon overlayer (Caraveo-Frescas et al., Applied Physics Letters, 2012).", "limits": "There is no silicon channel, gate metal or fixed charge, and the layer was put at the interface by hand. The potentials have no explicit long-range electrostatics. PET-MAD's energies favour large dipoles more than r²SCAN's do, so it probably exaggerates differences between layers. The slab's free faces can set its gap. The melt's height is fixed by an assumed volume for each oxide, which the added thickness mostly repeats.", "note": "This is one small glass. Its step scatters from glass to glass by 0.6 to 1.2 V, depending on the layer, so only the mean of many is a prediction. A state's shares are of its weight inside VASP's PAW spheres, and another division would give other shares.", "zero_of_the_shifts": "The blank only adds HfO₂ to HfO₂, which should shift nothing, yet its vacuum step lies 0.26 ± 0.05 V from that of the stack with no layer, for an unknown cause. So the zero of these shifts is unsure by about that much, and those from the blank were mostly more negative than the measured ones.", "threshold_shift_of_all_cells_V": {"mean": -0.396, "standard_error": 0.07, "cells": 127, "mean_from_the_stack_with_no_layer": -0.132}, "r2SCAN": {"vacuum_step_hafnia_less_silica_eV": -1.456, "slab_gap_eV": 4.329, "highest_filled_state_shares": {"O": 0.9, "Si": 0.0, "Hf": 0.01, "Gd": 0.09}, "lowest_empty_state_shares": {"O": 0.17, "Si": 0.01, "Hf": 0.45, "Gd": 0.37}, "threshold_shift_V": -0.385, "largest_force_left_eV_per_angstrom": 0.145, "dopants": {"Gd": {"effective_coordination_number": 5.09, "oxygen_bond_angstrom": 2.304, "share_of_its_oxygens_on_Si": 0.55, "share_of_its_oxygens_on_Hf": 0.61}}, "Si_O_Si_bridges": 39, "oxygens_on_one_Si": 18, "O_O_bonds": 0}, "structure_from_the_learned_potentials": {"cell_angstrom": [10.5, 10.5, 30.0], "elements": "O Si O Si O O Si Si O Si O Si O O O O Si O O O O Si Si O O O Si O O O O O Si O O O O Si O O O O Si O O Si Si Si O O O Si O O Si O O O O O O Si Si O O O O O Si Si Si Si O Hf O O Hf O O O Hf Hf O O O Hf O Hf O Hf O O Hf O O O O Hf O O O O O Hf Hf O O Hf Hf O O Hf Hf O Hf O O Hf O O O O O O O O Hf O Hf O Hf O O O O O O Hf O O O Hf Hf Hf Gd Gd Gd Gd O O O Gd O Gd O Gd Gd O O O O O O O", "tags": "00111000011111000101011110011001010101110110101111110011011000000000001111222222211212111121222212111111212122222222212111122221112212121111211111111111111111111111", "positions_angstrom": [[10.264, 2.8, 5.763], [2.263, 7.018, 7.308], [5.788, 4.447, 14.938], [6.345, 0.494, 17.086], [3.774, 7.199, 11.171], [3.798, 2.827, 8.553], [10.419, 5.594, 7.803], [8.931, 3.667, 6.272], [3.517, 6.931, 6.305], [9.385, 6.133, 16.171], [5.582, 2.173, 10.111], [4.196, 3.136, 10.062], [9.092, 4.546, 16.45], [6.875, 9.787, 13.444], [2.628, 7.058, 8.888], [5.298, 7.05, 8.129], [6.586, 6.3, 8.721], [5.835, 5.222, 18.67], [7.691, 7.498, 8.786], [8.83, 6.649, 11.066], [1.378, 5.684, 7.125], [8.92, 1.372, 11.196], [4.41, 4.129, 15.788], [9.09, 2.684, 10.267], [10.349, 0.559, 11.03], [4.754, 1.205, 6.611], [3.985, 2.627, 6.948], [7.654, 0.603, 10.506], [0.371, 4.184, 13.578], [5.816, 10.239, 8.582], [1.142, 0.468, 6.394], [3.338, 3.255, 14.948], [9.658, 3.0, 8.834], [1.382, 8.978, 11.19], [2.437, 2.69, 6.4], [2.161, 7.527, 13.434], [10.167, 6.987, 8.58], [7.204, 6.45, 11.484], [6.327, 7.087, 14.844], [7.462, 1.699, 17.121], [7.506, 3.908, 5.486], [1.797, 5.552, 11.291], [5.842, 9.224, 12.385], [3.308, 9.922, 7.704], [8.912, 1.874, 12.716], [5.055, 7.336, 6.541], [0.368, 9.733, 10.225], [9.061, 7.51, 9.615], [6.543, 5.706, 10.221], [5.352, 10.216, 11.197], [9.45, 8.971, 10.043], [5.929, 5.785, 13.991], [1.452, 8.335, 6.8], [1.031, 9.946, 8.8], [2.975, 6.101, 10.263], [3.292, 2.641, 11.277], [5.306, 8.948, 6.318], [4.004, 4.811, 10.026], [10.065, 8.695, 13.361], [5.923, 6.235, 5.676], [10.247, 4.506, 8.986], [1.723, 9.815, 7.378], [6.281, 4.722, 6.247], [6.855, 5.044, 7.736], [4.933, 3.802, 6.319], [8.547, 2.899, 7.655], [9.44, 5.187, 6.582], [0.447, 2.175, 8.248], [0.943, 2.064, 6.679], [4.836, 10.209, 7.276], [3.632, 7.35, 12.77], [6.08, 0.601, 10.034], [4.626, 3.209, 17.162], [9.735, 0.87, 17.026], [0.671, 6.495, 24.451], [0.666, 8.936, 24.512], [9.42, 2.548, 24.09], [2.417, 6.544, 22.492], [4.166, 6.494, 24.449], [2.418, 1.296, 22.508], [2.417, 7.79, 24.081], [3.998, 4.208, 18.928], [4.445, 8.723, 13.138], [9.417, 9.269, 22.699], [4.316, 7.777, 20.522], [5.92, 2.548, 24.09], [1.331, 1.541, 13.509], [5.983, 1.287, 20.423], [8.338, 7.191, 16.926], [2.522, 6.619, 20.446], [5.914, 6.548, 22.491], [0.461, 9.694, 16.924], [0.67, 5.131, 22.974], [2.418, 4.014, 22.693], [7.669, 8.937, 24.514], [0.668, 3.693, 24.508], [7.618, 0.093, 20.929], [9.418, 7.792, 24.082], [7.237, 9.633, 16.72], [2.06, 8.356, 19.562], [5.889, 8.01, 18.55], [9.984, 7.768, 18.976], [4.126, 0.066, 20.805], [9.35, 6.33, 20.353], [4.168, 10.383, 22.99], [2.426, 5.507, 18.764], [9.421, 6.544, 22.495], [10.198, 2.333, 14.181], [7.669, 10.384, 22.992], [5.92, 4.019, 22.695], [7.669, 1.251, 24.467], [2.418, 2.546, 24.09], [0.668, 10.383, 22.991], [9.422, 4.014, 22.691], [7.671, 5.131, 22.972], [0.671, 1.249, 24.467], [4.166, 8.935, 24.51], [1.182, 8.079, 17.74], [4.169, 1.249, 24.466], [4.397, 2.598, 20.131], [4.163, 5.271, 20.773], [9.008, 10.348, 18.731], [0.688, 0.705, 20.675], [5.919, 9.273, 22.703], [7.672, 3.693, 24.505], [5.919, 1.3, 22.508], [5.917, 7.791, 24.081], [3.891, 5.519, 16.401], [8.08, 8.563, 18.416], [2.874, 0.305, 18.543], [4.168, 5.13, 22.973], [2.417, 9.269, 22.699], [7.586, 5.324, 20.899], [9.419, 1.295, 22.509], [0.427, 6.383, 16.794], [7.666, 6.496, 24.445], [3.328, 8.315, 17.349], [2.553, 1.379, 20.182], [0.725, 5.673, 20.897], [9.396, 4.931, 18.993], [4.167, 3.692, 24.506], [9.226, 1.201, 20.24], [4.102, 9.191, 19.081], [6.006, 6.572, 20.278], [8.322, 8.894, 14.672], [2.374, 3.601, 12.887], [5.121, 7.227, 16.668], [3.055, 1.592, 16.707], [9.773, 2.335, 18.585], [2.295, 2.854, 18.684], [7.498, 2.489, 19.99], [1.315, 9.747, 13.119], [5.796, 0.195, 18.681], [0.566, 4.141, 17.833], [4.95, 0.589, 16.289], [0.195, 6.52, 12.856], [7.725, 3.756, 18.188], [9.313, 0.623, 15.118], [7.011, 5.526, 12.795], [6.558, 7.891, 11.718], [4.389, 6.0, 13.398], [9.328, 6.593, 14.633], [0.626, 2.248, 16.288], [7.734, 7.706, 20.198]]}, "structure_after_r2SCAN": {"cell_angstrom": [10.5, 10.5, 30.0], "elements": "O Si O Si O O Si Si O Si O Si O O O O Si O O O O Si Si O O O Si O O O O O Si O O O O Si O O O O Si O O Si Si Si O O O Si O O Si O O O O O O Si Si O O O O O Si Si Si Si O Hf O O Hf O O O Hf Hf O O O Hf O Hf O Hf O O Hf O O O O Hf O O O O O Hf Hf O O Hf Hf O O Hf Hf O Hf O O Hf O O O O O O O O Hf O Hf O Hf O O O O O O Hf O O O Hf Hf Hf Gd Gd Gd Gd O O O Gd O Gd O Gd Gd O O O O O O O", "tags": "00111000011111000101011110011001010101110110101111110011011000000000001111222222211212111121222212111111212122222222212111122221112212121111211111111111111111111111", "positions_angstrom": [[10.264, 2.8, 5.763], [2.263, 7.018, 7.308], [5.878, 4.737, 15.089], [6.33, 0.82, 16.996], [3.839, 7.232, 11.15], [3.798, 2.827, 8.553], [10.419, 5.594, 7.803], [8.931, 3.667, 6.272], [3.517, 6.931, 6.305], [9.345, 6.465, 16.057], [5.634, 2.222, 10.064], [4.234, 3.162, 10.046], [9.055, 4.887, 16.358], [6.884, 9.975, 13.356], [2.628, 7.058, 8.888], [5.298, 7.05, 8.129], [6.586, 6.3, 8.721], [5.765, 5.697, 18.518], [7.691, 7.498, 8.786], [8.847, 6.734, 11.064], [1.378, 5.684, 7.125], [8.944, 1.381, 11.2], [4.481, 4.307, 15.844], [9.112, 2.681, 10.264], [10.38, 0.546, 11.035], [4.754, 1.205, 6.611], [3.985, 2.627, 6.948], [7.673, 0.618, 10.506], [0.4, 4.346, 13.544], [5.816, 10.239, 8.582], [1.142, 0.468, 6.394], [3.452, 3.481, 14.921], [9.658, 3.0, 8.834], [1.255, 8.835, 11.159], [2.437, 2.69, 6.4], [2.223, 7.622, 13.412], [10.167, 6.987, 8.58], [7.224, 6.538, 11.49], [6.308, 7.346, 14.811], [7.456, 2.022, 17.014], [7.506, 3.908, 5.486], [1.864, 5.605, 11.288], [5.86, 9.333, 12.341], [3.308, 9.922, 7.704], [8.968, 1.94, 12.691], [5.055, 7.336, 6.541], [0.327, 9.709, 10.197], [9.06, 7.543, 9.589], [6.562, 5.754, 10.245], [5.33, 10.286, 11.144], [9.38, 9.04, 9.952], [5.984, 5.991, 14.023], [1.452, 8.335, 6.8], [1.031, 9.946, 8.8], [3.028, 6.136, 10.247], [3.349, 2.684, 11.279], [5.306, 8.948, 6.318], [4.053, 4.844, 9.997], [10.208, 8.971, 13.422], [5.923, 6.235, 5.676], [10.247, 4.506, 8.986], [1.723, 9.815, 7.378], [6.281, 4.722, 6.247], [6.855, 5.044, 7.736], [4.933, 3.802, 6.319], [8.547, 2.899, 7.655], [9.44, 5.187, 6.582], [0.447, 2.175, 8.248], [0.943, 2.064, 6.679], [4.836, 10.209, 7.276], [3.682, 7.434, 12.744], [6.104, 0.643, 9.999], [4.734, 3.383, 17.194], [9.684, 1.188, 16.969], [0.632, 6.916, 24.328], [0.627, 9.358, 24.389], [9.382, 2.97, 23.966], [2.378, 6.965, 22.369], [4.127, 6.915, 24.326], [2.379, 1.717, 22.385], [2.378, 8.211, 23.958], [3.929, 4.605, 18.778], [4.46, 8.832, 13.078], [9.378, 9.69, 22.576], [4.277, 8.15, 20.404], [5.881, 2.97, 23.967], [1.408, 1.71, 13.524], [5.937, 1.691, 20.314], [8.317, 7.538, 16.815], [2.487, 7.0, 20.344], [5.875, 6.969, 22.368], [0.462, 10.034, 16.876], [0.631, 5.552, 22.851], [2.379, 4.435, 22.57], [7.63, 9.358, 24.391], [0.629, 4.114, 24.386], [7.568, 0.5, 20.824], [9.379, 8.213, 23.959], [7.274, 9.984, 16.679], [2.028, 8.726, 19.464], [5.892, 8.429, 18.488], [9.973, 8.092, 18.862], [4.103, 0.457, 20.702], [9.32, 6.676, 20.237], [4.129, 10.804, 22.867], [2.343, 5.905, 18.676], [9.382, 6.965, 22.372], [10.249, 2.506, 14.128], [7.63, 10.806, 22.869], [5.88, 4.44, 22.572], [7.63, 1.672, 24.344], [2.38, 2.967, 23.967], [0.629, 10.804, 22.868], [9.383, 4.436, 22.568], [7.632, 5.552, 22.848], [0.632, 1.67, 24.344], [4.127, 9.356, 24.387], [1.164, 8.404, 17.657], [4.13, 1.67, 24.343], [4.361, 2.995, 20.016], [4.12, 5.658, 20.639], [9.008, 10.683, 18.682], [0.662, 1.142, 20.574], [5.88, 9.694, 22.58], [7.633, 4.114, 24.382], [5.88, 1.721, 22.385], [5.878, 8.212, 23.958], [3.841, 5.607, 16.566], [8.084, 8.91, 18.326], [2.85, 0.653, 18.476], [4.129, 5.551, 22.85], [2.378, 9.69, 22.576], [7.533, 5.714, 20.787], [9.38, 1.716, 22.386], [0.388, 6.75, 16.651], [7.627, 6.917, 24.322], [3.324, 8.609, 17.274], [2.545, 1.772, 20.076], [0.688, 6.056, 20.798], [9.352, 5.272, 18.9], [4.128, 4.113, 24.383], [9.183, 1.583, 20.136], [4.076, 9.553, 18.975], [5.981, 6.979, 20.18], [8.368, 9.188, 14.641], [2.446, 3.797, 12.854], [5.133, 7.4, 16.694], [3.012, 1.818, 16.585], [9.734, 2.677, 18.481], [2.283, 3.22, 18.564], [7.462, 2.86, 19.875], [1.472, 9.931, 13.004], [5.76, 0.587, 18.586], [0.529, 4.487, 17.699], [4.942, 0.824, 16.175], [0.229, 6.736, 12.793], [7.644, 4.119, 18.043], [9.277, 0.886, 15.088], [7.037, 5.652, 12.829], [6.587, 7.988, 11.705], [4.436, 6.104, 13.415], [9.256, 6.85, 14.502], [0.564, 2.544, 16.179], [7.73, 8.065, 20.095]]}, "run_times": ["melt and quench of 2 cells with the learned potential PET-MAD, 64 runs (164 atoms): 2,354 to 4,982 s each on 4 vCPUs (AMD EPYC, Intel Xeon).", "r²SCAN relaxation in VASP, 128 runs (164 atoms): 1,077 to 14,718 s each on 16 vCPUs (AMD EPYC, Intel Xeon).", "HSE06 single point in VASP, 4 runs (164 atoms): 1,086 to 1,858 s each on 16 vCPUs (AMD EPYC)."]}